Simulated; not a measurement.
{"formula": "CaEuFeNbO6", "space_group": "F-43m", "property": "magnetic ground state among collinear orders", "method": {"name": "r²SCAN+U (U = 2.5 eV on Fe)", "program": "dft", "known_error": "On oxides and halides with a U in our tests, it told rightly whether a magnet has a net moment or is an antiferromagnet in 158 of 184, missed measured ordered moments by 0.3 μB on average, and gave an order to 10 of 11 that really have none. Its competing phases and elements may have used any of our builds. Put on one zero, their energies agreed within 0.13 meV per atom in nine of ten, but about one magnetic run in fifty ended in another state."}, "notes": ["The moments are spins alone, and a site's is that within a sphere whose radius is about 0.4 of its atom's shortest bond.", "The polarisation is averaged over about 0.1 eV.", "r²SCAN can make the volume of a compound of divalent Eu 5% too small."], "caution": "Some of these results are doubtful; see the notes after them.", "values": {"magnetic_order": "ferrimagnetic", "kind_of_order_is_decided_in_this_method": true, "net_moment_μB_per_formula_unit": 2.0, "magnetisation_T": 0.19, "site_moments_μB": {"Eu": 6.7, "Fe": -3.95, "O": -0.1}, "spin_polarisation_at_fermi_level_percent": 100, "whole_band_gap_of_the_insulating_spin_eV": 3.38, "list_of_orders": [{"order": "the ground state's order (spins opposed in none of the Fe–Fe pairs at 5.59 Å and all of the Eu–Fe pairs at 3.42 Å)", "energy_meV_per_magnetic_atom": -46}, {"order": "spins opposed in half of the Fe–Fe pairs at 5.59 Å and 3/4 of the Eu–Fe pairs at 3.42 Å", "energy_meV_per_magnetic_atom": -33}, {"order": "spins opposed in 2/3 of the Fe–Fe pairs at 5.59 Å and half of the Eu–Fe pairs at 3.42 Å", "energy_meV_per_magnetic_atom": -19.6}, {"order": "parallel spins", "energy_meV_per_magnetic_atom": 0}]}, "structure": {"cell": {"a": 7.903}, "sites": [["Ca", "4a", 0, 0, 0], ["Eu", "4b", 0.5, 0.5, 0.5], ["Fe", "4c", 0.25, 0.25, 0.25], ["Nb", "4d", 0.75, 0.75, 0.75], ["O", "24g", 0.5012, 0.25, 0.25]], "relaxed_in": "r²SCAN+U (U = 2.5 eV on Fe)", "starting_structure": "a calculated one from the Alexandria database"}, "ground_state": {"method": "r²SCAN+U", "program": "dft", "energy_above_hull_meV_per_atom": 89}, "notes_on_the_results": {"notes": ["By their coarse meshes of k-points, the list's energies can be several meV off.", "Spins are opposed in all of the Eu–Fe pairs at 3.42 Å.", "This is the lowest state found from 13 collinear starts. The list's distances and energies, per Eu or Fe atom, are from rougher runs with fewer k-points, on the structure relaxed from parallel spins. With the full k-points, and relaxed only where that promised a gain, this state lies 44 meV per Eu or Fe atom below parallel spins. Relaxing this order promised next to no gain, so its structure is the one to which the parallel start relaxed. The list leaves out further states, from −13.6 up.", "The electrons with a U may settle in several states, and this is the lowest that a search found in this cell.", "It is a half-metal, with its gap in the minority spin. r²SCAN puts europium's filled 4f states too high, which often closes a gap, and then makes its magnetic order and spin polarisation unreliable. In that functional the crystal's electrons nearly fill whole bands, so the real one may well be a semiconductor."]}}